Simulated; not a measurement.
{"formula": "Ca2AuSb", "space_group": "Fm-3m", "property": "point defect", "of": {"defect": "O on Sb's site"}, "method": {"name": "r²SCAN+rVV10 supercell at one k-point, searched from several starting structures in PBEsol, corrected for its size, and set against HSE06's band edges", "program": "VASP 6.6.1, with our DFT code for the band edges and the permittivity, and pydefect 0.10.1 for the correction"}, "notes": ["Charges from +1 to −1 were calculated, in a supercell of 48 atoms whose images lie 10.5 Å apart. There, at one mean-value k-point, away from Γ, VASP relaxed 14 defect structures with PBEsol, and then, with r²SCAN+rVV10, the best at each charge that the defect held. A relaxation stops, often at its first step in the second functional, once it is predicted to gain under 4 meV more in the first or 8 meV in the second, and that gain is counted. One that runs out of steps may have up to 50 meV left. The size correction (after Kumagai and Oba) uses a static permittivity of 47. Across a direct gap of only 0.50 eV that permittivity may be too large, and so the correction too small.", "O₂ is taken as no richer than at 1000 K and 1 bar, and all else is at 0 K.", "Only the nearest neighbours are listed, so longer bonds may be left out.", "The remaining notes are on the crystal's structure and ground state.", "The ground state's two gaps alone don't show whether spin–orbit coupling has inverted the bands.", "Without spin–orbit coupling, a narrow gap in r²SCAN+rVV10 of a compound of Sb, Te, Hg or Tl can be too wide as well as too narrow.", "With spin–orbit coupling a gap in r²SCAN+rVV10 is usually too narrow, unless the bands are inverted, so it needn't be nearer the real one than the gap without."], "caution": "Some of these results are doubtful; see the notes after them.", "values": {"host_band_gap_eV": 0.36, "stable_charges": [0, -1], "transition_levels": [{"charges": "0/-1", "above_valence_band_eV": 0.0, "below_conduction_band_eV": 0.36, "kind": "shallow acceptor"}], "formation_energy_with_fermi_level_at_valence_band_top_eV": {"+1": 3.0, "0": 2.67, "-1": 2.67}, "formation_energy_with_fermi_level_in_mid_gap_eV": 2.49, "growth_for_these_energies": {"favours_the_defect": "most", "chemical_potentials_from_elements_at_0_K_eV": {"O": -5.57, "Sb": -1.13}, "in_equilibrium_with": ["the phases into which the crystal would decompose, in its place", "solid CaAu₂ from the Materials Project", "solid Ca₅AuSb₃ from our own calculations", "solid Ca₃Au₅ from Alexandria", "solid Ca₄Sb₂O from the Materials Project"]}}, "structure": {"cell": {"a": 7.446}, "sites": [["Ca", "8c", 0.25, 0.25, 0.25], ["Au", "4a", 0, 0, 0], ["Sb", "4b", 0.5, 0.5, 0.5]], "relaxed_in": "r²SCAN+rVV10", "starting_structure": "a calculated one from the Open Quantum Materials Database"}, "ground_state": {"method": "r²SCAN+rVV10", "program": "our DFT code", "energy_above_hull_meV_per_atom": 43, "magnetic_order": "none"}, "notes_on_the_results": {"notes": ["Aligned by the mean electrostatic potential, HSE06's valence-band top lies 0.06 eV above r²SCAN+rVV10's, and its conduction-band bottom 0.04 eV below r²SCAN+rVV10's, whose gap is 0.46 eV with the supercell's settings. These values leave out spin–orbit coupling, which narrows the ground state's gap by 0.38 eV. Unless it is said below, a deep level stays put while those edges move, so its depth changes by that edge's shift.", "The level (0/−1) is shallow: no deeper state of its hole was found by a search that began in PBEsol, and a hydrogen-like model with a calculated band mass of 0.1 free-electron masses binds it by under 0.01 eV. No positive state was found to be stable in the gap (though the crossing (+1/−1) lies only 0.16 eV inside the valence band). At a charge of −1 the electron has a wide orbital made of the band's own states, so that electron's energy is counted from the conduction-band bottom, and moves with it from r²SCAN to HSE06.", "At a charge of −1, it has 4 Ca at 2.28 to 2.34 Å and 2 Au at 2.64 to 3.92 Å, where Sb had 8 Ca at 3.22 Å and 6 Au at 3.72 Å (of which 4 Ca are now 4.34 to 4.42 Å away and 4 Au are now 3.94 to 5.02 Å away), and lies 1.6 Å off the site.", "At a charge of +1 it or the atoms near it can rearrange, but the best such structure that was found misses being stable by 0.33 eV where it comes nearest: it has 4 Ca at 2.31 to 2.34 Å and 5 Au at 2.66 to 3.91 Å, where Sb had 8 Ca at 3.22 Å and 6 Au at 3.72 Å (of which 4 Ca are now 4.31 to 4.40 Å away and 1 Au is now 5.15 Å away), and lies 1.5 Å off the site.", "These energies put the crystal 43 meV per atom above its competing phases of other formulas, so it is taken as level with them, which narrows the chemical potentials' range or fixes them.", "The remaining notes are on the crystal's structure and ground state.", "Another structure of this formula, one from our own calculations in space group P2_1/m, lies 42 meV per atom below the crystal."], "on_the_method": {"known_error": "Twenty donors' levels were 0.15 eV from measured ones on average, but the seven deeper than 0.1 eV were 0.4 off and the worst 1.4; formation energies were 0.5 eV off for Schottky and Frenkel pairs, nearly all in halides, and a like calculation of neutral oxygen vacancies was 0.8 eV off."}}, "run_times": {"this_property": ["Our DFT code, r²SCAN single point, 2 runs (4 atoms): 5 s (5×5×5 k-mesh) and 6 s (7×7×7 k-mesh) on 4 vCPUs (AMD EPYC).", "Our DFT code, r²SCAN single point with band energies, 4 runs (4 atoms, 6×6×6 k-mesh): from 6 s (bands at 18 k-points) to 7 s (bands at 21 k-points) on 4 vCPUs (AMD EPYC), summing to 26 s.", "Our DFT code, HSE06 single point with band energies (4 atoms, 5×5×5 k-mesh, bands at 3 k-points): 13 s on 16 vCPUs (AMD EPYC).", "Our DFT code, r²SCAN single point with band energies (4 atoms, 6×6×6 k-mesh, bands at 4 k-points): 6 s on 4 vCPUs (Intel Xeon).", "Our DFT code, r²SCAN DFPT Γ-point phonons, permittivity and Born charges with their ground state (4 atoms, 7×7×7 k-mesh, 11×11×11 k-mesh for the density and further k-points of its own for the field's response): 2.2 min on 4 vCPUs (Intel Xeon).", "pydefect, finite-size charge corrections, 13 runs: 2 s each on 4 vCPUs (Intel Xeon), summing to 26 s.", "Its runs, timed or not, include those on the perfect crystal, and any on an element, but not those behind its hull of competing phases."]}}